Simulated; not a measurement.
{"formula": "K3Cr2HfSe6", "space_group": "C2/m", "property": "plasma frequency and Fermi velocity", "method": {"name": "r²SCAN+rVV10", "program": "The DFT code and BoltzTraP2 26.3.1", "known_error": "In our tests on 28 metals, its plasma frequencies missed the measured ones by 13% in the median and were mostly too high, most of all in the magnets Fe and FeSn, at 1.7 and 2.6 times the measured."}, "notes": ["BoltzTraP2 interpolated the bands from 546 irreducible k-points. The sums over the Fermi surface are at 300 K, without spin–orbit coupling. The plasma frequency is Drude's, unscreened. All electrons are taken to have one mean free path λ, which isn't calculated. Correlations that make electrons heavier are left out.", "These are the figures of the magnetic order that is given, and can change much with that order.", "The remaining notes are on the crystal's structure and ground state.", "Without a U, r²SCAN+rVV10 can turn an insulating sulfide or selenide with moments into a metal, as r²SCAN did GaV₄S₈ in our tests, though most such metals had no gap in HSE06 either.", "r²SCAN+rVV10 can give a metal moments that are too large, or that the real one lacks, and can choose the wrong order.", "r²SCAN puts the magnetic metals Cr, Fe and Co too low in energy beside many of their compounds, so this crystal's energy above the hull may be too high."], "caution": "The crystal's structure or ground state is in some doubt; see the notes after the results.", "values": {"plasma_frequency_eV": 0.93, "rms_fermi_velocity_1e5_m_per_s": 1.29, "resistivity_times_mean_free_path_1e-16_ohm_m2": 79.7, "lowest_plasma_frequency_eV": 0.52, "highest_plasma_frequency_eV": 1.16, "resistivity_times_mean_free_path_along_best_axis_1e-16_ohm_m2": 54.5, "resistivity_times_mean_free_path_along_worst_axis_1e-16_ohm_m2": 204, "spin_polarisation_of_current_percent": 100}, "structure": {"cell": {"a": 6.792, "b": 11.584, "c": 7.812, "beta": 107.26}, "sites": [["K", "2a", 0, 0, 0], ["K", "4g", 0, 0.3345, 0], ["Cr", "4h", 0, 0.1663, 0.5], ["Hf", "2d", 0, 0.5, 0.5], ["Se", "4i", 0.2239, 0, 0.6883], ["Se", "8j", 0.2277, 0.3301, 0.6917]], "relaxed_in": "r²SCAN+rVV10", "starting_structure": "a calculated one from the Alexandria database"}, "ground_state": {"method": "r²SCAN+rVV10", "program": "dft", "energy_above_hull_meV_per_atom": 28, "magnetic_order": "ferromagnetic", "kind_of_order_is_decided_in_this_method": false}, "notes_on_the_results": {"notes": ["The plasma frequency is 1.16 eV at 11° from a, 0.99 along b and 0.52 at 11° from the normal to the ab plane, with a root mean square of 0.93.", "The resistivity times λ is 54.5 × 10⁻¹⁶ Ω m² at 13° from a, 69.5 along b and 204 at 13° from the normal to the ab plane, with a harmonic mean of 79.7.", "The mean plasma frequency is 0.93 eV for the majority spin and 0.00 eV for the minority spin, which add in squares. In these sums the two spins have 0.48 and 0.00 states per eV and atom. With one relaxation time, the current's spin polarisation is 100%, in favour of the majority spin.", "The remaining notes are on the crystal's structure and ground state.", "The magnetic order is undecided, since the lowest states are too close to rank with confidence.", "The ground state's Fermi level lies about 0.3 eV above a gap of about 1.2 eV, with 1 electron between them for every 12 atoms."]}, "run_times": {"this_property": ["r²SCAN+rVV10 single point with band energies, 5 runs (12 atoms, 360 k-points, spin-polarised): from 51 s (bands at 198 k-points) to 3.6 min (bands at 320 k-points) on 16 vCPUs (Intel Xeon), summing to 9.8 min.", "BoltzTraP2, band interpolation and Boltzmann transport, 3 runs (12 atoms, 5 bands): from 4 s (77 irreducible k-points) to 5 s (546 irreducible k-points) on 4 vCPUs (AMD EPYC), summing to 13 s.", "Together these used 2.6 vCPU-hours."]}}